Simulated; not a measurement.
{"material": "amorphous SiO₂/largely crystalline HfO₂ with an oxide layer of 50% Rb and 50% Ta", "family": "dipole layers between amorphous silica and largely crystalline hafnia", "design": {"dopant": "Rb", "codopant": "Ta", "share": 50}, "added_cations_1e14_per_cm2": {"Rb": 3.63, "Ta": 3.63}, "method": "Learned potentials made this structure. NEP89 quenched the two films, and PET-MAD relaxed them, and then, with every mass set to 25 u, melted the middle of the stack at 5000 K, held it at 3200 K for 4.5 ps, cooled it to 1400 K in 9 ps and then to 100 K, and relaxed it. r²SCAN at 500 eV (PAW, Γ point, dipole correction) then relaxed it for up to 12 steps, towards 0.12 eV/Å. Atoms tagged 0 stayed where the potentials put them, and those tagged 2 moved as one body. The undoped stacks' and crystalline oxides' values were calculated beforehand in the DFT code, with the same PAW files. A threshold shift is the vacuum step of a blank, which is the same stack with a layer of HfO₂, less this stack's.", "check_against_measurements": "This method missed its check: for six elements, differences between mean shifts were 0.32 V off, where 0.25 was allowed and predicting no change gives 0.44. That supports a large change's direction, and not its size. The other quantities are unchecked. No measured shift was compared for Rb.", "limits": "There is no silicon channel, gate metal or fixed charge, and the layer was put at the interface by hand. The potentials have no explicit long-range electrostatics. PET-MAD's energies favour large dipoles more than r²SCAN's do, so it probably exaggerates differences between layers. The slab's free faces can set its gap. The melt's height is fixed by an assumed volume for each oxide, which the added thickness mostly repeats.", "note": "This is one small glass. Its step scatters from glass to glass by 0.6 to 1.2 V, depending on the layer, so only the mean of many is a prediction. A state's shares are as the DFT code divides it among the atoms, and another division would give other shares.", "zero_of_the_shifts": "The blank only adds HfO₂ to HfO₂, which should shift nothing, yet its vacuum step lies 0.26 ± 0.05 V from that of the stack with no layer, for an unknown cause. So the zero of these shifts is unsure by about that much, and those from the blank were mostly more negative than the measured ones.", "threshold_shift_of_all_cells_V": {"mean": -1.18, "standard_error": 0.084, "cells": 128, "mean_from_the_stack_with_no_layer": -0.916}, "r2SCAN": {"vacuum_step_hafnia_less_silica_eV": 0.067, "slab_gap_eV": 3.889, "highest_filled_state_shares": {"O": 0.95, "Si": 0.0, "Hf": 0.04, "Rb": 0.0, "Ta": 0.0}, "lowest_empty_state_shares": {"O": 0.7, "Si": 0.25, "Hf": 0.0, "Rb": 0.05, "Ta": 0.01}, "threshold_shift_V": -1.928, "largest_force_left_eV_per_angstrom": 0.104, "dopants": {"Rb": {"effective_coordination_number": 4.48, "oxygen_bond_angstrom": 2.901, "share_of_its_oxygens_on_Si": 0.39, "share_of_its_oxygens_on_Hf": 0.44}, "Ta": {"effective_coordination_number": 4.97, "oxygen_bond_angstrom": 1.947, "share_of_its_oxygens_on_Si": 0.05, "share_of_its_oxygens_on_Hf": 0.76}}, "Si_O_Si_bridges": 47, "oxygens_on_one_Si": 2, "O_O_bonds": 0}, "structure_from_the_learned_potentials": {"cell_angstrom": [10.5, 10.5, 30.0], "elements": "O O O O Si O Si O O O O O Si O O Si Si Si O Si Si O O O Si O Si O O Si O O O Si O O O O O Si Si O O Si O O O O O Si Si O O O O O O Si Si O Si O O O Si Si O O Si O O Si O Hf Hf O O O O O O O O O O O O Hf O O Hf Hf O O O Hf Hf O O Hf O Hf Hf O Hf Hf Hf Hf O O Hf O Hf O O O O O O O O O O Hf O O O O Hf Hf Hf Hf O O O O Hf O Hf O O Hf O O O O O Rb Rb Rb O O O Ta Ta O Rb Ta O Ta O O O O", "tags": "01001111001000010100011011110001001000001110110010001011111100011010110121211222221112211222122211121112112111222212111121112122211212222221211111111111111111111111", "positions_angstrom": [[7.958, 3.794, 7.819], [6.089, 8.522, 10.245], [5.118, 6.359, 5.519], [9.864, 5.05, 6.268], [2.882, 9.745, 9.678], [0.754, 2.834, 9.94], [3.378, 4.526, 11.179], [6.308, 10.133, 12.27], [9.252, 0.925, 7.97], [0.346, 1.408, 5.837], [4.934, 4.235, 11.728], [6.62, 9.999, 7.833], [1.799, 3.466, 8.781], [5.679, 4.941, 7.608], [5.818, 0.955, 5.66], [0.228, 7.817, 12.286], [1.825, 1.175, 6.515], [5.97, 8.565, 11.875], [1.164, 7.209, 6.726], [4.845, 2.131, 6.211], [5.746, 4.946, 5.975], [6.574, 3.65, 9.872], [6.742, 2.284, 12.058], [1.703, 10.051, 6.52], [0.918, 1.33, 10.527], [4.56, 8.012, 12.496], [8.086, 6.425, 11.944], [7.529, 4.879, 12.108], [5.318, 7.782, 7.849], [0.31, 5.913, 7.3], [3.46, 8.271, 6.174], [2.404, 3.958, 12.24], [8.858, 8.914, 8.999], [5.643, 9.071, 8.782], [2.802, 8.896, 11.027], [2.117, 8.838, 8.599], [7.311, 4.863, 5.51], [4.976, 3.59, 5.459], [1.847, 2.175, 7.803], [2.095, 8.552, 7.001], [9.425, 7.509, 9.567], [10.04, 0.671, 17.13], [7.753, 0.558, 10.23], [9.296, 1.217, 6.341], [9.541, 6.702, 12.717], [3.13, 3.907, 9.627], [4.357, 10.012, 9.1], [9.771, 6.56, 8.325], [8.298, 6.664, 10.368], [6.4, 3.652, 8.292], [5.002, 7.804, 6.249], [8.697, 2.614, 5.765], [0.106, 7.814, 10.654], [8.28, 0.032, 5.791], [10.317, 0.231, 10.113], [8.718, 0.731, 12.705], [3.364, 6.189, 10.992], [8.967, 0.02, 9.266], [7.382, 0.796, 11.801], [1.734, 7.328, 12.715], [6.719, 10.214, 6.196], [3.318, 1.574, 5.937], [5.481, 2.404, 7.721], [0.785, 1.272, 12.149], [10.259, 0.397, 13.105], [8.514, 4.124, 6.322], [2.346, 0.714, 10.077], [6.064, 8.851, 5.571], [6.439, 3.785, 11.455], [7.072, 7.548, 12.503], [1.253, 4.799, 8.032], [3.123, 7.535, 11.833], [6.16, 2.336, 22.718], [8.681, 9.161, 20.398], [7.624, 2.334, 24.11], [4.732, 7.937, 17.246], [3.2, 9.456, 15.204], [0.906, 5.836, 22.721], [0.907, 9.341, 22.717], [0.909, 2.34, 22.727], [8.882, 9.35, 22.52], [3.671, 7.59, 24.476], [10.316, 2.329, 19.174], [2.267, 9.424, 18.848], [2.572, 2.556, 15.545], [6.477, 4.082, 24.54], [3.634, 9.351, 22.521], [6.153, 0.648, 18.684], [7.49, 4.106, 20.6], [3.669, 4.088, 24.487], [5.047, 7.585, 23.011], [7.629, 5.833, 24.109], [5.242, 3.781, 17.255], [1.232, 7.589, 24.529], [8.885, 2.337, 22.528], [5.041, 0.587, 23.01], [3.767, 2.32, 17.211], [4.884, 2.218, 19.078], [7.592, 0.474, 20.171], [10.291, 0.589, 23.012], [4.682, 0.656, 20.994], [5.935, 7.513, 19.066], [3.546, 9.468, 20.47], [6.482, 7.584, 24.536], [3.372, 5.843, 20.421], [3.412, 2.404, 20.482], [7.629, 9.338, 24.106], [0.725, 0.453, 19.076], [7.308, 2.58, 18.742], [7.607, 8.785, 18.476], [2.379, 5.836, 24.106], [6.156, 9.336, 22.721], [2.378, 2.338, 24.115], [8.917, 4.088, 24.484], [2.087, 5.765, 18.784], [1.225, 0.586, 24.539], [10.025, 0.402, 20.832], [4.763, 7.549, 20.84], [5.168, 9.433, 19.267], [8.816, 8.73, 15.736], [8.916, 0.586, 24.485], [10.028, 7.591, 20.832], [4.837, 4.088, 20.775], [8.653, 5.832, 20.353], [6.474, 0.587, 24.535], [0.265, 3.515, 16.764], [3.667, 0.589, 24.483], [1.228, 4.09, 24.541], [10.294, 7.589, 23.008], [8.64, 2.341, 20.342], [1.057, 7.532, 18.923], [10.293, 4.086, 23.015], [7.44, 7.511, 20.6], [8.884, 5.839, 22.524], [8.921, 7.59, 24.477], [3.636, 5.834, 22.524], [2.378, 9.341, 24.105], [3.634, 2.341, 22.529], [5.041, 4.083, 23.015], [1.817, 7.862, 17.065], [6.158, 5.832, 22.724], [0.83, 4.167, 19.198], [10.07, 5.88, 18.83], [2.288, 7.609, 20.535], [2.182, 4.127, 20.794], [10.062, 9.209, 18.747], [4.79, 5.783, 18.967], [10.49, 3.923, 12.995], [8.785, 5.969, 16.319], [3.35, 5.724, 16.046], [7.206, 0.43, 16.983], [7.22, 5.692, 18.682], [4.467, 0.44, 17.254], [6.034, 4.116, 19.059], [0.827, 1.895, 16.148], [10.003, 4.176, 20.844], [3.572, 1.124, 13.278], [8.67, 9.781, 17.14], [0.083, 1.113, 14.511], [3.335, 9.159, 16.944], [2.543, 3.063, 18.604], [10.481, 9.294, 12.917], [2.211, 0.784, 20.434], [1.943, 0.965, 17.39]]}, "structure_after_r2SCAN": {"cell_angstrom": [10.5, 10.5, 30.0], "elements": "O O O O Si O Si O O O O O Si O O Si Si Si O Si Si O O O Si O Si O O Si O O O Si O O O O O Si Si O O Si O O O O O Si Si O O O O O O Si Si O Si O O O Si Si O O Si O O Si O Hf Hf O O O O O O O O O O O O Hf O O Hf Hf O O O Hf Hf O O Hf O Hf Hf O Hf Hf Hf Hf O O Hf O Hf O O O O O O O O O O Hf O O O O Hf Hf Hf Hf O O O O Hf O Hf O O Hf O O O O O Rb Rb Rb O O O Ta Ta O Rb Ta O Ta O O O O", "tags": "01001111001000010100011011110001001000001110110010001011111100011010110121211222221112211222122211121112112111222212111121112122211212222221211111111111111111111111", "positions_angstrom": [[7.958, 3.794, 7.819], [6.084, 8.486, 10.227], [5.118, 6.359, 5.519], [9.864, 5.05, 6.268], [2.88, 9.743, 9.69], [0.764, 2.821, 9.938], [3.362, 4.528, 11.139], [6.243, 10.103, 12.235], [9.252, 0.925, 7.97], [0.346, 1.408, 5.837], [4.888, 4.193, 11.712], [6.62, 9.999, 7.833], [1.799, 3.466, 8.781], [5.679, 4.941, 7.608], [5.818, 0.955, 5.66], [0.235, 7.702, 12.238], [1.825, 1.175, 6.515], [5.973, 8.52, 11.857], [1.164, 7.209, 6.726], [4.845, 2.131, 6.211], [5.746, 4.946, 5.975], [6.557, 3.646, 9.865], [6.72, 2.254, 12.031], [1.703, 10.051, 6.52], [0.903, 1.337, 10.581], [4.563, 7.972, 12.489], [8.088, 6.367, 11.933], [7.469, 4.855, 12.107], [5.318, 7.782, 7.849], [0.31, 5.913, 7.3], [3.46, 8.271, 6.174], [2.305, 4.058, 12.168], [8.858, 8.914, 8.999], [5.643, 9.071, 8.782], [2.823, 8.875, 11.026], [2.117, 8.838, 8.599], [7.311, 4.863, 5.51], [4.976, 3.59, 5.459], [1.847, 2.175, 7.803], [2.095, 8.552, 7.001], [9.403, 7.494, 9.565], [9.548, -0.094, 17.137], [7.693, 0.539, 10.183], [9.296, 1.217, 6.341], [9.563, 6.591, 12.666], [3.146, 3.89, 9.593], [4.357, 10.012, 9.1], [9.771, 6.56, 8.325], [8.278, 6.641, 10.354], [6.4, 3.652, 8.292], [5.002, 7.804, 6.249], [8.697, 2.614, 5.765], [0.12, 7.751, 10.609], [8.28, 0.032, 5.791], [10.28, 0.261, 10.141], [8.656, 0.613, 12.63], [3.418, 6.184, 10.902], [8.951, 0.023, 9.271], [7.315, 0.762, 11.757], [1.753, 7.261, 12.655], [6.719, 10.214, 6.196], [3.318, 1.574, 5.937], [5.481, 2.404, 7.721], [0.73, 1.23, 12.208], [10.177, 0.268, 13.052], [8.514, 4.124, 6.322], [2.312, 0.692, 10.103], [6.064, 8.851, 5.571], [6.397, 3.756, 11.452], [7.102, 7.534, 12.472], [1.253, 4.799, 8.032], [3.14, 7.485, 11.791], [5.601, 1.611, 23.004], [8.17, 8.441, 20.669], [7.066, 1.609, 24.397], [4.251, 7.216, 17.536], [2.694, 8.711, 15.509], [0.348, 5.111, 23.008], [0.348, 8.616, 23.004], [0.351, 1.614, 23.014], [8.324, 8.624, 22.807], [3.112, 6.865, 24.763], [9.8, 1.601, 19.363], [1.815, 8.735, 19.126], [2.152, 1.912, 15.849], [5.918, 3.357, 24.826], [3.075, 8.626, 22.808], [5.694, -0.064, 18.891], [6.939, 3.356, 20.88], [3.11, 3.363, 24.774], [4.488, 6.86, 23.298], [7.071, 5.108, 24.396], [4.762, 3.042, 17.543], [0.673, 6.864, 24.816], [8.326, 1.612, 22.815], [4.482, -0.138, 23.296], [3.269, 1.614, 17.525], [4.406, 1.489, 19.384], [7.078, -0.266, 20.404], [9.732, -0.136, 23.299], [4.134, -0.07, 21.28], [5.453, 6.794, 19.362], [3.082, 8.73, 20.752], [5.924, 6.859, 24.822], [2.853, 5.12, 20.71], [2.903, 1.669, 20.782], [7.071, 8.613, 24.393], [0.264, -0.237, 19.359], [6.832, 1.847, 18.992], [7.187, 7.974, 18.751], [1.82, 5.111, 24.393], [5.598, 8.611, 23.008], [1.819, 1.613, 24.402], [8.358, 3.363, 24.77], [1.577, 5.031, 19.074], [0.666, -0.139, 24.826], [9.487, -0.28, 21.095], [4.229, 6.839, 21.11], [4.725, 8.725, 19.549], [8.34, 7.798, 16.047], [8.358, -0.139, 24.772], [9.5, 6.874, 21.088], [4.299, 3.363, 21.06], [8.12, 5.109, 20.646], [5.915, -0.138, 24.822], [-0.242, 2.851, 16.927], [3.108, -0.136, 24.77], [0.67, 3.365, 24.828], [9.736, 6.864, 23.295], [8.144, 1.593, 20.601], [0.542, 6.801, 19.219], [9.734, 3.361, 23.302], [6.911, 6.792, 20.91], [8.325, 5.114, 22.811], [8.362, 6.865, 24.764], [3.078, 5.109, 22.81], [1.819, 8.616, 24.392], [3.075, 1.616, 22.816], [4.483, 3.358, 23.302], [1.341, 7.139, 17.381], [5.599, 5.107, 23.011], [0.325, 3.443, 19.528], [9.565, 5.148, 19.138], [1.762, 6.887, 20.806], [1.647, 3.41, 21.106], [9.599, 8.546, 19.0], [4.295, 5.052, 19.26], [10.829, 3.844, 13.696], [8.184, 5.004, 16.657], [2.951, 4.988, 16.533], [6.744, -0.413, 17.223], [6.72, 4.967, 18.99], [3.978, -0.265, 17.516], [5.521, 3.377, 19.387], [0.347, 1.229, 16.384], [9.451, 3.41, 21.114], [3.425, 0.196, 13.84], [8.236, 8.957, 17.37], [-0.112, 0.768, 14.552], [2.851, 8.43, 17.254], [2.042, 2.346, 18.925], [10.45, 9.181, 12.837], [1.668, 0.076, 20.74], [1.435, 0.284, 17.661]]}, "run_times": ["melt and quench of 2 cells with the learned potential PET-MAD, 64 runs (164 atoms): 2,657 to 6,683 s each on 4 vCPUs (AMD EPYC, Intel Xeon).", "r²SCAN relaxation, 128 runs (164 atoms): 102 to 1,099 s each on 16 vCPUs (AMD EPYC, Intel Xeon).", "HSE06 single point, 4 runs (164 atoms): 450 to 1,037 s each on 16 vCPUs (AMD EPYC, Intel Xeon)."]}